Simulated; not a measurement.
{"material": "Cu(001) on Ni₂Si(100) (Co₂Si structure)", "family": "metal films on silicides and a germanide", "design": {"metal": "Cu(001)", "substrate": "Ni2Si(100)"}, "interface": "Cu(001) on Ni₂Si(100) (Co₂Si structure)", "metal_structure": "fcc", "model": "A clean film on a clean face, at 0 K. It is strained to a common cell with at least six of its atoms to a layer, and never to a smaller one or a multiple of that, even where the two lattices match, so it usually meets the face at many different sites. The work of adhesion is the work to part them, or twice the metal's surface energy if that is less. The contact angle follows from it by the Young–Dupré equation.", "method": "r²SCAN+rVV10 with PAW at 450 eV, in the DFT code. The learned potential PET-MAD searched for the face's reconstruction and the film's placing, and DFT relaxed the lowest that it found, with the ceramic's lower half held and the film's outer layers rigid. There is no dipole correction. Each material's crystal and surface energy, and an insulator's band edges, were calculated once beforehand, and aren't among this design's timed runs.", "check_against_measurements": {"summary": "No measurement of wetting was found for these crystals, so the values are unchecked. On insulating oxides and halides, the same method's changes were 0.73 J/m² off, against 0.84 for predicting none.", "properties": {}}, "caution": "Some of these results are doubtful; see the notes after them.", "work_of_adhesion_J_per_m2": 3.22, "work_to_part_J_per_m2": 3.22, "work_to_part_before_sides_relax_J_per_m2": 3.69, "work_to_part_by_PET_MAD_J_per_m2": 2.69, "given_back_as_sides_relax_J_per_m2": {"film": 0.34, "ceramic": 0.13}, "contact_angle_degrees": 53, "metal_surface_energy_J_per_m2": 2.02, "ceramic_surface_energy_mean_of_both_faces_J_per_m2": 2.29, "first_layer_above_highest_ceramic_atom_angstrom": 1.45, "first_layer_to_nearest_ceramic_atom": {"Cu–Ni": {"least_angstrom": 2.29, "mean_angstrom": 2.42, "film_atoms": 12, "film_atoms_near_the_least": 11, "near_means_within_angstrom": 0.35}, "Cu–Si": {"least_angstrom": 2.31, "mean_angstrom": 2.54, "film_atoms": 12, "film_atoms_near_the_least": 11, "near_means_within_angstrom": 0.35}}, "in_the_top_angstrom_of_a_cell_of_the_bare_face": "2 Ni and 2 Si", "area_angstrom2": 77.5, "film_principal_strains": [0.0477, -0.0275], "angle_as_laid_between_film_shortest_in_plane_bond_and_face_shortest_repeat_degrees": 28.4, "k_mesh": [3, 3, 1], "crystals": ["Ni₂Si is indexed in Pnma, with a = 4.908 Å, b = 3.693 Å, c = 6.997 Å, as DFT relaxed it. It started from the Crystallography Open Database's entry 2310985, which PET-MAD relaxed first."], "structure_relaxed_by_PET_MAD": {"cell_angstrom": [[3.693, 6.997, 0.0], [-7.386, 6.997, 0.0], [0.0, 0.0, 27.056]], "elements": ["Ni", "Ni", "Ni", "Ni", "Ni", "Ni", "Si", "Si", "Si", "Si", "Si", "Si", "Ni", "Ni", "Ni", "Ni", "Ni", "Ni", "Ni", "Ni", "Ni", "Ni", "Ni", "Ni", "Si", "Si", "Si", "Si", "Si", "Si", "Ni", "Ni", "Ni", "Ni", "Ni", "Ni", "Ni", "Ni", "Ni", "Ni", "Ni", "Ni", "Si", "Si", "Si", "Si", "Si", "Si", "Ni", "Ni", "Ni", "Ni", "Ni", "Ni", "Ni", "Ni", "Ni", "Ni", "Ni", "Ni", "Si", "Si", "Si", "Si", "Si", "Si", "Ni", "Ni", "Ni", "Ni", "Ni", "Ni", "Cu", "Cu", "Cu", "Cu", "Cu", "Cu", "Cu", "Cu", "Cu", "Cu", "Cu", "Cu", "Cu", "Cu", "Cu", "Cu", "Cu", "Cu", "Cu", "Cu", "Cu", "Cu", "Cu", "Cu", "Cu", "Cu", "Cu", "Cu", "Cu", "Cu", "Cu", "Cu", "Cu", "Cu", "Cu", "Cu", "Cu", "Cu", "Cu", "Cu", "Cu", "Cu", "Cu", "Cu", "Cu", "Cu", "Cu", "Cu"], "positions_angstrom": [[-2.773, 9.152, 5.5], [0.921, 2.156, 5.5], [0.921, 9.152, 5.5], [-6.466, 6.636, 6.156], [0.921, 6.636, 6.156], [-2.772, 6.636, 6.156], [-2.772, 11.343, 6.143], [0.921, 4.346, 6.143], [-2.772, 4.346, 6.143], [-0.926, 7.923, 6.118], [-4.619, 7.923, 6.118], [-0.926, 0.926, 6.118], [-0.926, 10.128, 6.807], [-4.619, 10.128, 6.807], [-0.926, 3.131, 6.807], [-4.619, 5.539, 7.31], [2.768, 5.539, 7.31], [-0.926, 5.539, 7.31], [-2.772, 8.48, 7.817], [-6.465, 8.48, 7.817], [0.922, 8.48, 7.817], [-2.771, 10.957, 8.434], [0.922, 3.96, 8.434], [-2.771, 3.96, 8.434], [-6.465, 6.26, 8.528], [0.921, 6.26, 8.528], [-2.772, 6.26, 8.528], [-0.924, 9.693, 9.004], [-4.617, 9.693, 9.004], [-0.924, 2.696, 9.004], [-0.925, 7.434, 9.233], [-4.618, 7.434, 9.233], [2.768, 7.434, 9.233], [-4.616, 4.945, 9.813], [-4.616, 11.942, 9.813], [-0.923, 4.945, 9.813], [-2.787, 8.999, 10.284], [0.92, 2.043, 10.28], [0.936, 9.007, 10.256], [-6.454, 6.548, 10.799], [0.92, 6.534, 10.829], [-2.778, 6.531, 10.811], [-2.788, 11.264, 11.016], [0.925, 4.273, 11.128], [-2.76, 4.262, 11.002], [-0.926, 7.74, 11.512], [-4.605, 7.715, 11.539], [2.776, 7.739, 11.509], [-0.928, 10.037, 11.611], [-4.627, 9.996, 11.732], [-0.925, 3.033, 11.719], [-4.65, 5.51, 12.267], [2.802, 5.504, 12.211], [-0.953, 5.558, 12.27], [-2.738, 8.313, 12.805], [-6.451, 8.367, 12.728], [0.911, 8.458, 12.713], [-2.803, 10.821, 13.246], [0.9, 3.732, 13.399], [-2.784, 3.908, 13.23], [-2.779, 13.047, 13.94], [0.919, 6.027, 13.652], [-2.745, 6.104, 13.959], [-0.931, 9.568, 13.845], [-4.539, 9.576, 14.071], [-1.037, 2.611, 14.049], [-0.771, 7.383, 14.203], [-4.615, 7.285, 14.073], [2.716, 7.346, 13.935], [-4.66, 4.67, 14.596], [-4.645, 11.906, 14.566], [-0.97, 4.887, 14.627], [-4.073, 13.559, 16.211], [-2.841, 15.392, 15.291], [-4.468, 17.305, 16.345], [-6.64, 18.634, 16.204], [-9.025, 20.106, 16.284], [-1.98, 17.462, 16.05], [-3.052, 19.808, 16.134], [-5.618, 20.951, 16.218], [-7.764, 22.374, 16.202], [-5.946, 15.22, 15.922], [-4.454, 23.385, 16.152], [-6.635, 24.743, 16.021], [-3.256, 12.258, 18.04], [-2.038, 14.721, 17.975], [-4.238, 15.588, 17.928], [-6.354, 16.879, 17.952], [-8.492, 18.134, 17.882], [-0.747, 16.985, 18.039], [-2.946, 18.099, 18.095], [-5.051, 19.264, 17.956], [-7.26, 20.452, 17.987], [-1.768, 20.396, 18.093], [-3.861, 21.611, 17.887], [-6.03, 22.777, 17.957], [-3.723, 14.018, 19.776], [-2.492, 16.35, 19.776], [-4.646, 17.516, 19.776], [-6.8, 18.683, 19.776], [-8.955, 19.849, 19.776], [-1.261, 18.683, 19.776], [-3.415, 19.849, 19.776], [-5.569, 21.015, 19.776], [-7.724, 22.181, 19.776], [-5.877, 15.184, 19.776], [-4.338, 23.347, 19.776], [-6.493, 24.513, 19.776], [-3.261, 12.269, 21.556], [-2.03, 14.601, 21.556], [-4.184, 15.767, 21.556], [-6.339, 16.933, 21.556], [-8.493, 18.1, 21.556], [-0.799, 16.933, 21.556], [-2.953, 18.1, 21.556], [-5.108, 19.266, 21.556], [-7.262, 20.432, 21.556], [-1.722, 20.432, 21.556], [-3.877, 21.598, 21.556], [-6.031, 22.764, 21.556]]}, "structure_relaxed_by_DFT": {"cell_angstrom": [[3.693, 6.997, 0.0], [-7.386, 6.997, 0.0], [0.0, 0.0, 27.056]], "elements": ["Ni", "Ni", "Ni", "Ni", "Ni", "Ni", "Si", "Si", "Si", "Si", "Si", "Si", "Ni", "Ni", "Ni", "Ni", "Ni", "Ni", "Ni", "Ni", "Ni", "Ni", "Ni", "Ni", "Si", "Si", "Si", "Si", "Si", "Si", "Ni", "Ni", "Ni", "Ni", "Ni", "Ni", "Ni", "Ni", "Ni", "Ni", "Ni", "Ni", "Si", "Si", "Si", "Si", "Si", "Si", "Ni", "Ni", "Ni", "Ni", "Ni", "Ni", "Ni", "Ni", "Ni", "Ni", "Ni", "Ni", "Si", "Si", "Si", "Si", "Si", "Si", "Ni", "Ni", "Ni", "Ni", "Ni", "Ni", "Cu", "Cu", "Cu", "Cu", "Cu", "Cu", "Cu", "Cu", "Cu", "Cu", "Cu", "Cu", "Cu", "Cu", "Cu", "Cu", "Cu", "Cu", "Cu", "Cu", "Cu", "Cu", "Cu", "Cu", "Cu", "Cu", "Cu", "Cu", "Cu", "Cu", "Cu", "Cu", "Cu", "Cu", "Cu", "Cu", "Cu", "Cu", "Cu", "Cu", "Cu", "Cu", "Cu", "Cu", "Cu", "Cu", "Cu", "Cu"], "positions_angstrom": [[-2.773, 9.152, 5.5], [0.921, 2.156, 5.5], [0.921, 9.152, 5.5], [-6.466, 6.636, 6.156], [0.921, 6.636, 6.156], [-2.772, 6.636, 6.156], [-2.772, 11.343, 6.143], [0.921, 4.346, 6.143], [-2.772, 4.346, 6.143], [-0.926, 7.923, 6.118], [-4.619, 7.923, 6.118], [-0.926, 0.926, 6.118], [-0.926, 10.128, 6.807], [-4.619, 10.128, 6.807], [-0.926, 3.131, 6.807], [-4.619, 5.539, 7.31], [2.768, 5.539, 7.31], [-0.926, 5.539, 7.31], [-2.772, 8.48, 7.817], [-6.465, 8.48, 7.817], [0.922, 8.48, 7.817], [-2.771, 10.957, 8.434], [0.922, 3.96, 8.434], [-2.771, 3.96, 8.434], [-6.465, 6.26, 8.528], [0.921, 6.26, 8.528], [-2.772, 6.26, 8.528], [-0.924, 9.693, 9.004], [-4.617, 9.693, 9.004], [-0.924, 2.696, 9.004], [-0.925, 7.434, 9.233], [-4.618, 7.434, 9.233], [2.768, 7.434, 9.233], [-4.616, 4.945, 9.813], [-4.616, 11.942, 9.813], [-0.923, 4.945, 9.813], [-2.79, 9.059, 10.3], [0.918, 2.095, 10.296], [0.936, 9.065, 10.273], [-6.455, 6.571, 10.781], [0.915, 6.561, 10.818], [-2.781, 6.559, 10.789], [-2.788, 11.313, 11.05], [0.92, 4.316, 11.147], [-2.764, 4.312, 11.044], [-0.937, 7.783, 11.473], [-4.609, 7.755, 11.504], [2.775, 7.774, 11.488], [-0.931, 10.078, 11.614], [-4.635, 10.034, 11.727], [-0.924, 3.065, 11.716], [-4.638, 5.567, 12.272], [2.801, 5.559, 12.207], [-0.967, 5.611, 12.266], [-2.749, 8.309, 12.798], [-6.449, 8.346, 12.728], [0.901, 8.44, 12.71], [-2.806, 10.839, 13.239], [0.896, 3.749, 13.377], [-2.787, 3.91, 13.235], [-2.786, 13.054, 13.937], [0.914, 6.045, 13.635], [-2.764, 6.098, 13.952], [-0.943, 9.577, 13.82], [-4.552, 9.582, 14.031], [-1.031, 2.622, 14.012], [-0.798, 7.388, 14.174], [-4.623, 7.294, 14.079], [2.712, 7.359, 13.938], [-4.671, 4.672, 14.573], [-4.651, 11.91, 14.538], [-0.963, 4.89, 14.6], [-4.045, 13.543, 16.172], [-2.85, 15.408, 15.301], [-4.452, 17.311, 16.301], [-6.635, 18.63, 16.158], [-8.995, 20.091, 16.263], [-1.959, 17.471, 16.011], [-3.057, 19.823, 16.091], [-5.619, 20.955, 16.181], [-7.742, 22.38, 16.165], [-5.916, 15.23, 15.921], [-4.444, 23.378, 16.112], [-6.637, 24.75, 15.982], [-3.255, 12.248, 17.992], [-2.032, 14.725, 17.912], [-4.228, 15.595, 17.872], [-6.342, 16.888, 17.899], [-8.486, 18.127, 17.834], [-0.742, 16.976, 17.985], [-2.933, 18.108, 18.036], [-5.039, 19.267, 17.897], [-7.25, 20.449, 17.937], [-1.758, 20.401, 18.032], [-3.855, 21.616, 17.831], [-6.019, 22.782, 17.909], [-3.714, 14.018, 19.699], [-2.483, 16.35, 19.699], [-4.638, 17.516, 19.699], [-6.792, 18.682, 19.699], [-8.946, 19.848, 19.699], [-1.252, 18.682, 19.699], [-3.406, 19.848, 19.699], [-5.561, 21.014, 19.699], [-7.715, 22.18, 19.699], [-5.869, 15.184, 19.699], [-4.33, 23.347, 19.699], [-6.484, 24.513, 19.699], [-3.252, 12.268, 21.479], [-2.022, 14.601, 21.479], [-4.176, 15.767, 21.479], [-6.33, 16.933, 21.479], [-8.485, 18.099, 21.479], [-0.79, 16.933, 21.479], [-2.945, 18.099, 21.479], [-5.099, 19.265, 21.479], [-7.254, 20.431, 21.479], [-1.714, 20.431, 21.479], [-3.868, 21.597, 21.479], [-6.022, 22.763, 21.479]]}, "notes_on_the_results": {"warnings": ["The first layer's atoms have moved sideways against one another by 0.5 Å in rms, so that layer has turned or rearranged under the rest of the film, and the results are for that structure. In PET-MAD this placing takes 2.69 J/m² to part, against a median of 2.69 for all 16.", "Relaxed from where they part, the two sides would give 3.30 J/m². The work to part is less, since a side lies lower when it's relaxed as it was first made."]}, "run_times": ["search of a film's placings with PET-MAD (120 atoms): 265 s on 16 vCPUs (AMD EPYC).", "r²SCAN+rVV10 relaxation of a slab, 5 runs (48 to 120 atoms): 102 to 810 s each on 16 vCPUs (AMD EPYC, Intel Xeon)."]}